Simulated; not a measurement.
{"material": "amorphous In₂O₃ on Si", "family": "amorphous insulators on silicon, germanium and other cubic channels", "design": {"channel": "Si", "host": "In", "guest": null, "share": 0.2, "nitrogen": 0}, "what": "band alignment of amorphous In₂O₃ and Si(001), as the mean of 10 stacks", "method": "A stack is periodic, with two abrupt interfaces on Si(001), and has no native oxide, interlayer, hydrogen or fixed charge. The insulator has just enough extra anions to take the electrons of the faces' cut bonds. The insulator was melted and quenched between the faces by the learned potential PET-MAD, with every mass set to 25 u, under restraints that keep the channel whole, its back bonds free of anions, the anions apart and the film unpolarised. Then r²SCAN relaxed it for up to about eight steps at one k-point, with the channel's inner planes held, and lined up the two sides by the potentials at their atoms. The insulator's edges are medians over 6 cells of the glass alone, which PET-MAD quenched and r²SCAN relaxed. They are from PBE0 with 1/ε∞ of exact exchange, in one snapshot of PET-MAD's zero-point and 300 K vibrations. The channel's edges are HSE06's at r²SCAN's lattice, with the valence edge raised as spin–orbit coupling raises r²SCAN's. The code is our DFT code, but for the channel's lattice and spin–orbit shift and the glass's ε∞, which are VASP's. The optical permittivity is from r²SCAN in VASP.", "check_against_measurements": {"summary": "This method failed its check, against internal photoemission from one group on 12 channels and photoemission from seven groups on silicon. Between channels, a change in the insulator's conduction edge over the channel's valence edge was 0.68 eV off (root mean square), where 0.5 was allowed and predicting no change gives 0.70. A change of insulator was 0.69 eV off for electrons, against 0.64, and 0.87 for holes, against 0.92. Without silica, both were about twice as far off as predicting no change. Against internal photoemission, the conduction edges of insulators other than silica lay 0.5 eV too low on silicon, on average, and 0.5 eV too high on germanium. Barriers for holes were 0.7 eV too high on average, and Al₂O₃'s and HfO₂'s on silicon 0.9 to 2.3 eV too high. Nine of the alloy channels weren't compared, SiGe among them. The channel's gap, which the barrier for electrons subtracts, is unchecked, as are the density, the permittivity and the bonds.", "properties": {}}, "caveats": ["The potential feels no long-range field, and it sets where the ions near the interface end up, and so the interface's dipole. Melting eight pairs again in r²SCAN moved their mean barriers by up to 0.7 eV, and the standard errors leave that out.", "A stack has a gap if r²SCAN gives it over 0.3 eV at its one k-point. The others are averaged in, and the mean is unsound if they are the majority.", "By our own rule, a cell is partly crystallised if its cations' strongest Bragg peak is over half a perfect crystal's. Glassy ones have 0.15 to 0.4 of it, and some lie between.", "The hybrid's gaps of these glasses can miss those of real films by about 2 eV either way. Silica's is 9.9 eV against a measured 8.9 (Afanas'ev and Stesmans, 2000)."], "percent_of_stacks_with_a_gap": 20.0, "channel_gap_ev": 1.117, "values": {"electron_barrier_ev": null, "hole_barrier_ev": null, "insulator_gap_ev": 2.353, "density_g_cm3": 6.756, "optical_permittivity": 4.664}, "standard_errors_of_sampling": {"electron_barrier_ev": 0.084, "hole_barrier_ev": 0.084, "insulator_gap_ev": 0.05, "density_g_cm3": 0.048, "optical_permittivity": 0.049}, "standard_deviation_between_stacks_ev": 0.249, "with_the_glass_edges_from": {"r2scan": {"electron_barrier_ev": null, "hole_barrier_ev": null}, "hse06": {"electron_barrier_ev": null, "hole_barrier_ev": null}, "dielectric_dependent_pbe0_at_rest": {"electron_barrier_ev": null, "hole_barrier_ev": null}}, "partly_crystallised_but_counted_with_the_rest": {"stacks": "0 of 10", "cells_of_the_glass": "0 of 6"}, "definitions": "The barrier for holes is the channel's valence edge less the insulator's, and that for electrons is the insulator's conduction edge less the channel's. By our own rule, the glass's valence edge passes over one filled level for every 20 anions, which in oxides usually puts it 0.2 to 0.7 eV under the highest, and with nitrogen can put it further. Its conduction edge passes over up to as many empty levels that are spread over fewer than ten atoms.", "notes_on_the_results": {"why_null": "Most of this design's stacks have no gap, so charge can cross their interfaces and pin the line-up. The mean barriers are left null, as are those of each stack with no gap."}, "run_times": ["r²SCAN and HSE06 on the channel's crystal in our DFT code (8 atoms): 26 s on 16 vCPUs (Intel Xeon).", "melt, quench and vibrations of the glass with PET-MAD, 6 runs (115 atoms): 1,498 to 3,510 s each on 4 vCPUs (AMD EPYC, Intel Xeon).", "r²SCAN relaxation of the glass in our DFT code, 6 runs (115 atoms): 99 to 531 s each on 16 vCPUs (AMD EPYC, Intel Xeon).", "levels of the glass in our DFT code, once with HSE06 and twice with dielectric-dependent PBE0, 6 runs (115 atoms): 359 to 813 s each on 16 vCPUs (AMD EPYC, Intel Xeon).", "melt and quench of the insulator on the channel with PET-MAD, 10 runs (234 atoms): 618 to 1,409 s each on 16 vCPUs (AMD EPYC, Intel Xeon).", "r²SCAN relaxation of the stack in our DFT code, 10 runs (234 atoms): 127 to 405 s each on 16 vCPUs (AMD EPYC, Intel Xeon)."]}